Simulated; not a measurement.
{"series": "Splitting the dimer of BH2Z, in the gas", "what_changes": "the ligand Z", "about": "These values are gathered from the members' own records, and the series may have further members that aren't given here. A pair of members is compared in the methods that have both. The methods disagree on it if two put it in opposite orders, each by more than any stated margin, and it's otherwise too close to tell if one is within that margin. Signs are counted likewise. A percentage is null where the mean size is within the margin. Agreement between methods doesn't show that they're right.", "quantities": [{"quantity": "the reaction's enthalpy at 298 K, in kJ/mol", "methods_and_checks": ["Single points, in Gaussian bases, on PBE0-D3(BJ) structures, with shared vibrational and spin–orbit terms. CCSD(T) is in a triple-zeta basis, with MP2's correction to quadruple zeta. A member may never have been made. The check that follows covers only the members that are marked as within it. On 20 measured enthalpies of splitting dimers (halides of Li, Na, K, Al, Ga, In, Sn and Fe, and Al2Me6), ωB97M-V is off by a mean of 5 kJ/mol (3.1%), and passes the marks that were set beforehand."], "members": [{"member": "BH3 (Z = H)", "note": "The dimer is bridged by 2 H.", "ωB97M-V": 165.6, "PBE0-D3(BJ)": 191.4, "r²SCAN-D4": 186.9, "ωB97M(2)": 167.3, "CCSD(T)": 160.9}, {"member": "BH2Me (Z = Me)", "note": "The dimer is bridged by 2 H.", "ωB97M-V": 130.9, "PBE0-D3(BJ)": 154.1, "r²SCAN-D4": 147.5, "ωB97M(2)": 134.8, "CCSD(T)": 132.4}, {"member": "BH2Et (Z = Et)", "note": "The dimer is bridged by 2 H.", "ωB97M-V": 130.3, "PBE0-D3(BJ)": 153.0, "r²SCAN-D4": 146.6, "ωB97M(2)": 133.9, "CCSD(T)": 132.4}, {"member": "BH2(vinyl) (Z = vinyl, vinyl)", "note": "The dimer is bridged by 2 H.", "ωB97M-V": 118.0, "PBE0-D3(BJ)": 142.9, "r²SCAN-D4": 137.2, "ωB97M(2)": 120.0, "CCSD(T)": 118.1}, {"member": "BH2F (Z = F)", "note": "The dimer is bridged by 2 H.", "ωB97M-V": 58.8, "PBE0-D3(BJ)": 84.3, "r²SCAN-D4": 84.6, "ωB97M(2)": 57.6, "CCSD(T)": 54.8}, {"member": "BH2Br (Z = Br)", "note": "The dimer is bridged by 2 H.", "ωB97M-V": 91.4, "PBE0-D3(BJ)": 115.4, "r²SCAN-D4": 109.0, "ωB97M(2)": 92.6, "CCSD(T)": 88.7}, {"member": "BH2I (Z = I)", "note": "The dimer is bridged by 2 H.", "ωB97M-V": 104.6, "PBE0-D3(BJ)": 127.1, "r²SCAN-D4": 118.1, "ωB97M(2)": 105.8, "CCSD(T)": 101.0}, {"member": "BH2(NH2) (Z = NH2, amido)", "note": "The dimer is bridged by 2 NH2.", "ωB97M-V": 65.0, "PBE0-D3(BJ)": 81.9, "r²SCAN-D4": 68.8, "ωB97M(2)": 66.4, "CCSD(T)": 66.3}, {"member": "BH2(NMe2) (Z = NMe2, dimethylamido)", "note": "The dimer is bridged by 2 NMe2.", "ωB97M-V": 80.6, "PBE0-D3(BJ)": 86.4, "r²SCAN-D4": 76.0, "ωB97M(2)": 82.8, "CCSD(T)": 83.5}, {"member": "BH2(NEtMe) (Z = NEtMe, ethylmethylamido)", "note": "The dimer is bridged by 2 NEtMe.", "ωB97M-V": 83.3, "PBE0-D3(BJ)": 88.6, "r²SCAN-D4": 78.4, "ωB97M(2)": 84.3, "CCSD(T)": 84.8}, {"member": "BH2(NEt2) (Z = NEt2, diethylamido)", "note": "The dimer is bridged by 2 NEt2.", "ωB97M-V": 88.1, "PBE0-D3(BJ)": 92.4, "r²SCAN-D4": 82.4, "ωB97M(2)": 87.6, "CCSD(T)": 87.8}, {"member": "BH2(OH) (Z = OH, hydroxo)", "note": "The dimer is bridged by 2 OH.", "ωB97M-V": 29.5, "PBE0-D3(BJ)": 38.7, "r²SCAN-D4": 33.8, "ωB97M(2)": 28.1, "CCSD(T)": 28.6}, {"member": "BH2(OMe) (Z = OMe, methoxo)", "note": "The dimer is bridged by 2 OMe.", "ωB97M-V": 45.3, "PBE0-D3(BJ)": 50.7, "r²SCAN-D4": 46.6, "ωB97M(2)": 45.0, "CCSD(T)": 46.6}, {"member": "BH2(OEt) (Z = OEt, ethoxo)", "note": "The dimer is bridged by 2 OEt.", "ωB97M-V": 49.7, "PBE0-D3(BJ)": 54.6, "r²SCAN-D4": 50.6, "ωB97M(2)": 48.5, "CCSD(T)": 50.4}, {"member": "BH2(OiPr) (Z = OiPr, isopropoxo)", "note": "The dimer is bridged by 2 OiPr.", "ωB97M-V": 51.4, "PBE0-D3(BJ)": 55.1, "r²SCAN-D4": 51.6, "ωB97M(2)": 49.1, "CCSD(T)": 51.2}, {"member": "BH2(OtBu) (Z = OtBu, tert-butoxo)", "note": "The dimer is bridged by 2 OtBu.", "ωB97M-V": 50.4, "PBE0-D3(BJ)": 56.1, "r²SCAN-D4": 49.6, "ωB97M(2)": 47.2, "CCSD(T)": 49.3}, {"member": "BH2(SMe) (Z = SMe, methanethiolato)", "note": "The dimer is bridged by 2 SMe.", "ωB97M-V": 82.0, "PBE0-D3(BJ)": 103.5, "r²SCAN-D4": 89.0, "ωB97M(2)": 81.5, "CCSD(T)": 79.6}], "agreement": {"margin": 4.0, "all methods": {"on_each_member's_sign": {"agree": 17, "disagree": 0}, "on_each_pair's_order": {"agree": 118, "disagree": 5, "too_close_to_tell": 13}}, "PBE0-D3(BJ) against ωB97M-V": {"on_each_member's_sign": {"agree": 17, "disagree": 0}, "on_each_pair's_order": {"agree": 123, "disagree": 1, "too_close_to_tell": 12}, "mean_difference": 14.8, "mean_absolute_difference_as_percent_of_the_mean_size": 17.6, "mean_absolute_difference_in_changes_between_members_as_percent_of_their_mean_size": 24.6}, "r²SCAN-D4 against ωB97M-V": {"on_each_member's_sign": {"agree": 17, "disagree": 0}, "on_each_pair's_order": {"agree": 120, "disagree": 4, "too_close_to_tell": 12}, "mean_difference": 7.75, "mean_absolute_difference_as_percent_of_the_mean_size": 11.5, "mean_absolute_difference_in_changes_between_members_as_percent_of_their_mean_size": 28.2}, "ωB97M(2) against ωB97M-V": {"on_each_member's_sign": {"agree": 17, "disagree": 0}, "on_each_pair's_order": {"agree": 125, "disagree": 0, "too_close_to_tell": 11}, "mean_difference": 0.447, "mean_absolute_difference_as_percent_of_the_mean_size": 2.0, "mean_absolute_difference_in_changes_between_members_as_percent_of_their_mean_size": 5.5}, "CCSD(T) against ωB97M-V": {"on_each_member's_sign": {"agree": 17, "disagree": 0}, "on_each_pair's_order": {"agree": 123, "disagree": 0, "too_close_to_tell": 13}, "mean_difference": -0.5, "mean_absolute_difference_as_percent_of_the_mean_size": 2.2, "mean_absolute_difference_in_changes_between_members_as_percent_of_their_mean_size": 6.3}}}]}